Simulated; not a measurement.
{"formula": "K3FeTe2O9", "space_group": "P-3m1", "property": "Bader charges", "method": {"name": "r²SCAN+U (U = 2.5 eV on Fe), with Bader's analysis of the density", "program": "our DFT code", "known_error": "In our tests on over 100 crystals, our DFT code's and VASP's mean charges of an element differed by 0.01 e in the median, and by about 0.3 e at most, in perchlorates, where our DFT code's match a calculation with all the electrons."}, "notes": ["A Bader charge is not an oxidation state: in a salt it's usually smaller, and in an alloy it also counts how the atoms share the space.", "Our own script averages the atoms' charges, and gives any maximum of the density on a bond between two like atoms of a non-metal or metalloid to those atoms.", "Electrons between the atoms, as in an electride, count as an atom's unless the density has a maximum there.", "The values leave out spin–orbit coupling.", "The remaining notes are on the crystal's structure and ground state.", "A non-collinear magnetic order, of which none was calculated, may be lower.", "r²SCAN+U can choose the wrong magnetic order, or give one to a crystal that really has none."], "caution": "The crystal's structure or ground state is in some doubt; see the notes after the results.", "values": {"mean_charges_e": {"K": 0.84, "Fe": 2.03, "Te": 3.43, "O": -1.27}, "mean_basin_volumes_Å3": {"K": 15.1, "Fe": 7.6, "Te": 8.6, "O": 12.6}}, "structure": {"cell": {"a": 5.57, "c": 6.836}, "sites": [["K", "1a", 0, 0, 0], ["K", "2d", "1/3", "2/3", 0.3379], ["Fe", "1b", 0, 0, 0.5], ["Te", "2d", "1/3", "2/3", 0.8242], ["O", "3e", 0.5, 0, 0], ["O", "6i", 0.1698, 0.8302, 0.6744]], "relaxed_in": "r²SCAN+U (U = 2.5 eV on Fe)", "starting_structure": "a calculated one from the Alexandria database"}, "ground_state": {"method": "r²SCAN+U", "program": "our DFT code", "energy_above_hull_meV_per_atom": 71, "magnetic_order": "antiferromagnetic"}, "notes_on_the_results": {"notes": ["The remaining notes are on the crystal's structure and ground state.", "The crystal comes out as a metal with its U, which suits insulators: a U favours moments, and an order of charges or orbitals that would open a gap can be missed."]}, "run_times": {"this_property": ["Our DFT code, r²SCAN+U single point with Bader charges (30 atoms, 270 k-points, spin-polarised): 1.7 min on 16 vCPUs (Intel Xeon)."]}}